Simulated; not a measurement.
{"formula": "EuCO2Cl", "space_group": "C2/m", "property": "effective masses", "method": {"name": "r²SCAN without spin–orbit coupling or phonons, as the bare bands' conductivity masses, averaged over each edge's carriers at 300 K", "program": "The DFT code and BoltzTraP2 26.3.1"}, "notes": ["A carrier's mass is the harmonic mean over directions.", "The distance to the next band is the least at one k-point, among the states within 0.1 eV of the edge.", "A density-of-states mass is that of one band with both spins which would hold as many carriers.", "Spin–orbit coupling on its heavy atoms can change the masses markedly.", "The moments are held in their order, which a real crystal may have lost at 300 K. Another order, even of nearly the same energy, can halve or double a heavy mass.", "Values are capped at 50 mₑ. A heavier mass is only rough, and the interpolation's noise can make it far too light.", "r²SCAN puts europium's filled 4f states too high, so the holes here may be theirs where a real crystal's aren't.", "Coordinates of k are in the reciprocal axes of the conventional cell.", "The remaining notes are on the crystal's structure and ground state.", "r²SCAN can make the volume of a compound of divalent Eu 5% too small.", "r²SCAN puts europium's filled 4f states too high, so the real gap may be much wider than r²SCAN's.", "r²SCAN can choose the wrong magnetic order, or give one to a crystal that really has none."], "caution": "Some of these results are doubtful; see the notes after them.", "values": {"electron_mass_mₑ": 9.7, "electron_masses_by_direction_mₑ": {"along b": 6.7, "at 3° from a": 7.0, "at 3° from the normal to the ab plane": "over 50"}, "electron_density_of_states_mass_mₑ": 7.7, "effective_density_of_conduction_states_at_300_K_per_cm3": 5.3e+20, "conduction_bottom_at": "near k = (0.01, 0.17, −0.5)", "distance_to_the_next_conduction_band_of_its_spin_eV": 2.07, "distance_to_the_conduction_bottom_of_the_other_spin_eV": 0.1, "hole_mass_mₑ": "over 50", "hole_masses_by_direction_mₑ": {"along b": "over 50", "at 12° from [10−1]": "over 50", "at 11° from [101]": "over 50"}, "hole_density_of_states_mass_mₑ": 42, "effective_density_of_valence_states_at_300_K_per_cm3": 6.8e+21, "valence_top_at": "zone-boundary point k = (0, 0, 0.5)", "distance_to_the_next_valence_band_of_its_spin_eV": 0.0, "distance_to_the_valence_top_of_the_other_spin_eV": "over 3"}, "structure": {"cell": {"a": 5.947, "b": 5.815, "c": 9.023, "beta": 95.07}, "sites": [["Eu", "4i", 0.1981, 0, 0.2716], ["C", "4g", 0, 0.3706, 0], ["O", "8j", 0.0555, 0.2688, 0.8841], ["Cl", "4i", 0.2643, 0, 0.6073]], "relaxed_in": "r²SCAN", "starting_structure": "a calculated one, made by putting other elements into a structure from the Materials Project or the Crystallography Open Database and relaxing it with the learned potential PET-OMat"}, "ground_state": {"method": "r²SCAN", "program": "dft", "energy_above_hull_meV_per_atom": 48, "magnetic_order": "ferromagnetic", "kind_of_order_is_decided_in_this_method": false}, "notes_on_the_results": {"notes": ["Electrons, whose edge lies at a point near k = (0.01, 0.17, −0.5): 6.74 mₑ along b, 6.97 at 3° from a and 59 at 3° from the normal to the ab plane, with a harmonic mean of 9.71. Their density-of-states mass, that of one band with both spins which would hold as many carriers as all their valleys do, is 7.68 mₑ. At the edge's own wavevector, the next band of its spin lies 2.68 eV higher. Among the states within 0.1 eV of the edge, that vertical distance falls to about 2.07 eV. The other spin's edge lies about 0.10 eV higher.", "The valence band comes within 0.02 eV of its top at a point near k = (0.01, 0.17, −0.5) too.", "Holes, whose edge lies at the zone-boundary point k = (0, 0, 0.5): 97 mₑ along b, 100 at 12° from [10−1] and 160 at 11° from [101], with a harmonic mean of 110. Their band comes within 0.02 eV of that edge at a point near k = (0.01, 0.17, −0.5), where the gap counts as direct. Their density-of-states mass, that of one band with both spins which would hold as many carriers as all their valleys do, is 42.0 mₑ. At the edge's own wavevector, the next band of its spin lies 0.08 eV lower. Among the states within 0.1 eV of the edge, that vertical distance falls to zero. The other spin's edge lies about 3.37 eV lower.", "HSE06 puts the conduction bottom at Γ, so the electrons' masses may differ from these.", "HSE06 puts the valence top near k = (0.83, 0, −0.5), so the holes' masses may differ from these.", "The gap of these bands, 0.14 eV, is well under HSE06's, 1.09, so their edges may be other states than the real ones, or have other shapes.", "The remaining notes are on the crystal's structure and ground state.", "Going by its formulas, the lowest mixture of competing phases holds more trivalent Eu than the crystal does. r²SCAN binds that ion too weakly, and so puts the crystal too low against that mixture.", "The magnetic order is undecided, since the lowest states are too close to rank with confidence."], "on_the_method": {"known_error": "We have no test on magnets or on bands as narrow as its electrons' and holes', whose masses depend strongly on the functional, and whose real carriers often hop as small polarons."}}, "run_times": {"this_property": ["r²SCAN single point with band energies, 5 runs (10 atoms, 256 k-points, spin-polarised): from 9 s (bands at 113 k-points) to 50 s (bands at 320 k-points) on 16 vCPUs, summing to 2.1 min.", "BoltzTraP2, band interpolation and Boltzmann transport (10 atoms, 16 bands, 373 irreducible k-points): 8 s on 4 vCPUs (Intel Xeon).", "Together these used 35 vCPU-minutes."]}}